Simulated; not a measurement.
{"reaction": "WCl3(OiPr)3 → WCl3(OiPr)2 + OiPr", "what": "Loss of OiPr from trichlorotriisopropoxotungsten as a radical, in the gas", "ligands": {"OiPr": "isopropoxo"}, "about": "Each species is calculated as one uncharged molecule in vacuum, in its lowest form found, whatever its form in a real solid, liquid or vapour. Molecules are chosen to fill series, and some have never been made.", "series": ["Loss of X from WCl3X3 as a radical, in the gas", "Loss of OiPr from W(OiPr)ₙCl₆₋ₙ as a radical, in the gas"], "method": {"program": "The DFT code, in Gaussian basis sets, with all electrons and scalar relativity (X2C).", "structures": "Shapes, conformers and spins were searched with the learned potential OrbMol-v2. The lowest few of each spin were then relaxed in PBE0-D3(BJ), which also gave the harmonic vibrations. That used x2c-TZVPPall on C and H, and the energies' basis on other atoms.", "energies": "Single points on those structures, each with a search for lower electronic states, in x2c-TZVPPall (quadruple zeta from K on) with added diffuse functions, and with no counterpoise correction. Open shells are unrestricted, and so is a singlet where that lowers it. Each species has the spin that is lowest in ωB97M-V, which is the main method. ωB97M(2) is a double hybrid. Its second-order term can fail badly for a partly filled d shell, above all in the first row.", "thermal_terms": "An ideal gas at 1 bar, of rigid rotors with PBE0-D3(BJ)'s unscaled harmonic vibrations. The entropy of modes under about 100 cm⁻¹ is damped by Grimme's formula. Only one conformer counts, so entropies and free energies of floppy molecules are rough. All the methods share these terms, and the spin–orbit shift.", "charges_and_bond_orders": "Intrinsic charges and spin populations come from the DFT code's own form of intrinsic atomic orbitals, and bond orders are Wiberg–Mayer indices in similar orbitals.", "spin_orbit_coupling": "Its shift is that of self-consistent two-component PBE0, in a triple-zeta basis with spin–orbit core potentials on heavy atoms. A light degenerate radical has its first-order lowering instead, and a free F, Cl or Br atom has its hydride's shift plus that lowering (an atom's from the DFT code's built-in PBE atom)."}, "check_against_measurements": "This reaction counts as unchecked, as the check had too few cases like it. On 30 measured transition metals' bond enthalpies (nearly all to F, Cl or methyl, and none of them to Zr or Hf), ωB97M-V is off by a mean of 18 kJ/mol (4.8%), and passes the marks that were set beforehand.", "check_of_the_search": "Of 139 random reactions that were searched again, with 2.5 times the effort and other random starts, 0 of 263 species and 2 of 32 saddles came out over 4 kJ/mol lower. The largest fall in a barrier was 41 kJ/mol (13%). The reaction enthalpies moved by a mean of 0.1 kJ/mol (0.04%). That leaves out 1 whose repeat hadn't ended.", "products_less_reactants": {"enthalpy_at_298_K_kJ_per_mol": {"ωB97M-V": 281.6, "PBE0-D3(BJ)": 287.7, "r²SCAN-D4": 310.3, "ωB97M(2)": 316.4}, "agreement": "The 4 values agree on its sign. They span 35 kJ/mol, or 12% of ωB97M-V's.", "no_value": {"CCSD(T)": "A run failed, or lacked memory."}, "its_parts_kJ_per_mol": {"ωB97M-V electronic energy": 295.9, "spin–orbit shift": -2.8, "PBE0-D3(BJ) zero-point energy": -12.7, "heating to 298 K": 1.2}, "PBE0-D3(BJ)_entropy_at_298_K_J_per_mol_K": 207, "ωB97M-V_Gibbs_energy_at_1_bar_kJ_per_mol": {"298 K": 220, "500 K": 176, "700 K": 133}, "D3(BJ)_dispersion's_part_of_PBE0's_value_kJ_per_mol": 26.0}, "the_broken_bond_in_PBE0-D3(BJ)": {"ligand": "OiPr", "distances_Å": {"W–O": 1.84}, "bond_order": 1.04, "relaxed_force_constant_N_per_m": 425, "ligand's_intrinsic_charge_e": -0.18, "ligand's_Bader_charge_e": -0.42, "electronic_energy_to_part_the_unrelaxed_fragments_kJ_per_mol": 435, "their_relaxation_afterwards_kJ_per_mol": {"the rest": -127, "the ligand": -6}}, "ceilings_on_the_rate": {"method": "A rough ceiling, as no path was searched: the equilibrium constant, times the rate at which the two products would rejoin if every collision of hard spheres 5 Å across did so, and at most kT/h. A barrier to rejoining, a change of spin or the need to line up makes the real rate lower, perhaps by powers of ten. It's the forward rate alone, in the high-pressure limit, so a small molecule at a reactor's pressure can be far slower, and a surface far faster. The rates aren't checked against measurements, and an error of 10 kJ/mol changes one 8-fold at 300 °C. The methods share their entropies, whose error can be tenfold too, and isn't in the spread.", "200 °C": {"log10_of_the_rate_per_s": {"ωB97M-V": -10.4, "PBE0-D3(BJ)": -11.0, "r²SCAN-D4": -13.5, "ωB97M(2)": -14.2}, "spread_across_methods_in_powers_of_ten": 3.8, "in_ωB97M-V": {"set_by": "the products' parting", "ΔH_kJ_per_mol": 280, "log10_of_the_prefactor_of_exp(−ΔH/RT)_per_s": 20.6}}, "300 °C": {"log10_of_the_rate_per_s": {"ωB97M-V": -4.9, "PBE0-D3(BJ)": -5.5, "r²SCAN-D4": -7.5, "ωB97M(2)": -8.1}, "spread_across_methods_in_powers_of_ten": 3.2, "in_ωB97M-V": {"set_by": "the products' parting", "ΔH_kJ_per_mol": 279, "log10_of_the_prefactor_of_exp(−ΔH/RT)_per_s": 20.5}}, "400 °C": {"log10_of_the_rate_per_s": {"ωB97M-V": -1.1, "PBE0-D3(BJ)": -1.6, "r²SCAN-D4": -3.3, "ωB97M(2)": -3.8}, "spread_across_methods_in_powers_of_ten": 2.7, "in_ωB97M-V": {"set_by": "the products' parting", "ΔH_kJ_per_mol": 278, "log10_of_the_prefactor_of_exp(−ΔH/RT)_per_s": 20.4}}}, "species": [{"species": "WCl3(OiPr)3", "name": "trichlorotriisopropoxotungsten", "formula": "C9H21Cl3O3W", "spin": "singlet", "starts_relaxed": {"by the learned potential": 48, "by DFT, until clearly higher": 3}, "in_PBE0-D3(BJ)": {"bonds_to_the_centre": [{"ligand": "Cl", "count": 1, "distances_Å": {"W–Cl": 2.38}, "bond_order": 0.71, "relaxed_force_constant_N_per_m": 160, "ligand's_intrinsic_charge_e": -0.44}, {"ligand": "Cl", "count": 1, "distances_Å": {"W–Cl": 2.39}, "bond_order": 0.66, "relaxed_force_constant_N_per_m": 145, "ligand's_intrinsic_charge_e": -0.44}, {"ligand": "Cl", "count": 1, "distances_Å": {"W–Cl": 2.319}, "bond_order": 0.78, "relaxed_force_constant_N_per_m": 196, "ligand's_intrinsic_charge_e": -0.36}, {"ligand": "OiPr", "count": 1, "distances_Å": {"W–O": 1.84}, "bond_order": 1.04, "relaxed_force_constant_N_per_m": 425, "ligand's_intrinsic_charge_e": -0.18}, {"ligand": "OiPr", "count": 2, "distances_Å": {"W–O": 1.824}, "bond_order": 1.09, "relaxed_force_constant_N_per_m": 481, "ligand's_intrinsic_charge_e": -0.15}], "angles_degrees": {"Cl–W–Cl": [87, 89, 177], "Cl–W–O": [85, 86, 87, 91, 92, 94, 177], "O–W–O": [91, 96, 168]}, "centre's_charge_e": {"intrinsic": 1.72, "Bader": 2.95}, "dipole_moment_D": 3.16, "highest_filled_level_eV": -7.81, "orbital_gap_eV": 4.59, "zero_point_energy_kJ_per_mol": 787.9, "entropy_at_298_K_J_per_mol_K": 671, "strongest_harmonic_infrared_bands_[cm⁻¹,km/mol]": [[628, 134], [1014, 344], [1024, 602], [1139, 448], [1193, 119]], "atoms_Å": "W 0.000 0.000 0.000; Cl -1.084 -1.945 -0.839; Cl -2.030 0.504 1.158; Cl 1.907 -0.599 -1.175; C -1.532 0.465 -3.643; C -1.926 0.904 -2.250; C -2.512 2.297 -2.195; O -0.774 0.867 -1.427; H -0.803 1.156 -4.071; H -1.098 -0.534 -3.617; H -2.413 0.447 -4.286; H -2.632 0.185 -1.821; H -3.431 2.335 -2.781; H -1.810 3.024 -2.610; H -2.746 2.571 -1.167; C 0.011 -1.436 3.764; C -0.031 -2.001 2.362; C 0.823 -3.234 2.173; O 0.422 -1.002 1.464; H -0.597 -0.534 3.829; H 1.037 -1.194 4.047; H -0.379 -2.171 4.469; H -1.066 -2.217 2.075; H 0.773 -3.577 1.140; H 1.864 -3.022 2.426; H 0.463 -4.033 2.824; C 2.150 3.322 -0.196; C 0.764 2.943 0.277; C 0.309 3.699 1.504; O 0.761 1.555 0.589; H 2.162 4.376 -0.479; H 2.881 3.166 0.599; H 2.440 2.725 -1.060; H 0.044 3.076 -0.538; H 0.239 4.764 1.276; H -0.669 3.345 1.829; H 1.021 3.563 2.320"}}, {"species": "WCl3(OiPr)2", "name": "trichlorodiisopropoxotungsten", "formula": "C6H14Cl3O2W", "spin": "doublet", "⟨S²⟩_in_ωB97M-V": 0.754, "starts_relaxed": {"by the learned potential": 32, "by DFT, until clearly higher": 3}, "in_PBE0-D3(BJ)": {"bonds_to_the_centre": [{"ligand": "Cl", "count": 1, "distances_Å": {"W–Cl": 2.324}, "bond_order": 0.78, "relaxed_force_constant_N_per_m": 214, "ligand's_intrinsic_charge_e": -0.41}, {"ligand": "Cl", "count": 1, "distances_Å": {"W–Cl": 2.259}, "bond_order": 0.97, "relaxed_force_constant_N_per_m": 270, "ligand's_intrinsic_charge_e": -0.3}, {"ligand": "Cl", "count": 1, "distances_Å": {"W–Cl": 2.372}, "bond_order": 0.69, "relaxed_force_constant_N_per_m": 170, "ligand's_intrinsic_charge_e": -0.45}, {"ligand": "OiPr", "count": 2, "distances_Å": {"W–O": 1.816}, "bond_order": 1.11, "relaxed_force_constant_N_per_m": 474, "ligand's_intrinsic_charge_e": -0.18}], "angles_degrees": {"Cl–W–Cl": [91, 94, 175], "Cl–W–O": [87, 92, 111], "O–W–O": [137]}, "centre's_charge_e": {"intrinsic": 1.51, "Bader": 2.53}, "centre's_intrinsic_spin_population": 0.85, "dipole_moment_D": 4.41, "highest_filled_level_eV": -6.0, "orbital_gap_eV": 3.16, "zero_point_energy_kJ_per_mol": 527.2, "entropy_at_298_K_J_per_mol_K": 578, "strongest_harmonic_infrared_bands_[cm⁻¹,km/mol]": [[615, 122], [1014, 616], [1057, 100], [1126, 202], [1149, 135]], "atoms_Å": "W 0.000 0.000 0.000; Cl 1.609 -1.029 -1.324; Cl 1.439 1.543 0.809; Cl -1.774 0.915 1.281; C -1.893 1.933 -3.159; C -2.145 1.042 -1.967; C -2.979 -0.177 -2.287; O -0.879 0.621 -1.463; H -2.841 2.322 -3.534; H -1.259 2.776 -2.883; H -1.404 1.376 -3.960; H -2.613 1.608 -1.154; H -3.144 -0.775 -1.390; H -3.952 0.130 -2.673; H -2.485 -0.793 -3.040; C -0.033 -2.949 2.929; C -0.931 -2.164 2.002; C -1.891 -3.026 1.215; O -0.098 -1.446 1.093; H 0.539 -3.692 2.371; H -0.638 -3.464 3.676; H 0.662 -2.286 3.443; H -1.487 -1.402 2.558; H -2.538 -3.579 1.898; H -2.524 -2.410 0.575; H -1.347 -3.741 0.596"}}, {"species": "OiPr", "name": "isopropoxyl radical", "formula": "C3H7O", "smiles": "CC(C)[O]", "spin": "doublet", "⟨S²⟩_in_ωB97M-V": 0.754}], "run_times": ["search over shapes, conformers and spins, with the learned potential OrbMol-v2, 3 runs (11 to 37 atoms): 14 to 522 s each on 4 vCPUs (AMD EPYC, Intel Xeon).", "PBE0-D3(BJ) relaxations and vibrations, in the DFT code, 2 runs (26 to 37 atoms): 1,289 to 2,972 s each on 16 vCPUs (AMD EPYC).", "single points in four functionals, with PBE0's charges and bond orders, in the DFT code, 2 runs (26 to 37 atoms): 330 to 399 s each on 16 vCPUs (AMD EPYC).", "PBE0-D3(BJ) relaxations and vibrations, in the DFT code (11 atoms): 35 s on 4 vCPUs (AMD EPYC).", "single points in four functionals, with PBE0's charges and bond orders, in the DFT code (11 atoms): 49 s on 4 vCPUs (AMD EPYC).", "PBE0 single points without and with spin–orbit coupling, in the DFT code (37 atoms): 44 s on 16 vCPUs (AMD EPYC).", "CCSD(T) in a triple-zeta basis, and MP2 in a quadruple-zeta one, in the DFT code (37 atoms): 201 s on one H200.", "PBE0 single points without and with spin–orbit coupling, in the DFT code (26 atoms): 307 s on 8 vCPUs (AMD EPYC).", "CCSD(T), not tried on CPUs once it had given no value on a GPU: 1 s on 4 vCPUs (AMD EPYC).", "PBE0 single points without and with spin–orbit coupling, in the DFT code (11 atoms): 33 s on 4 vCPUs (AMD EPYC).", "CCSD(T) in a triple-zeta basis, and MP2 in a quadruple-zeta one, in the DFT code (11 atoms): 95 s on 8 vCPUs (AMD EPYC).", "PBE0-D3(BJ) single points of the two unrelaxed fragments, in the DFT code (26 atoms): 55 s on 16 vCPUs (AMD EPYC)."]}